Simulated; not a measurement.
{"formula": "HoAu3", "space_group": "Pmmn", "property": "relaxed structure and ground state", "method": {"name": "rVV10", "program": "VASP 6.6.1", "in_general": "The crystal is relaxed with density functional theory in VASP, a plane-wave PAW code, using rVV10, a nonlocal van der Waals functional, with spin. DFT starts from a learned potential's guess (PET-MAD or PET-OMat) where that lies near the starting structure, and from the starting structure too where the guess goes far. A few collinear magnetic orders are tried wherever a moment survives, and the relaxation keeps the starting symmetry unless such an order lowers it. All this is at 0 K, for perfectly ordered crystals, without zero-point energy, spin–orbit coupling or a Hubbard U. VASP gives the energies, forces and stresses, and our own optimiser moves the atoms and the cell, with the stress corrected for the finite cutoff.", "caveats": ["Holding 4f in the core can leave false steps in formation energy against La and Lu, which keep it in the valence. We haven't measured them in rVV10. A frozen 4f shell overstates the lanthanides' contraction. In our r²SCAN tests against measured cells, insulators' volumes were typically 2% too large with Pr or Nd and 1 to 2% too small with Dy to Tm, against 0.5% too large with Y, La or Lu.", "Our PAW files hold the 4f electrons of Ho in the core, as those of a trivalent ion, so its 4f moments and levels are left out unless a method treats that shell by name."]}, "notes": ["Ho is calculated as trivalent, with its 4f electrons held in the core, so their moment and levels are left out.", "Holding 4f in the core can leave false steps in formation energy against La and Lu, which keep it in the valence. We haven't measured them in rVV10. A frozen 4f shell overstates the lanthanides' contraction. In our r²SCAN tests against measured cells, insulators' volumes were typically 2% too large with Pr or Nd and 1 to 2% too small with Dy to Tm, against 0.5% too large with Y, La or Lu."], "values": {"volume_Å3_per_atom": 20.56, "density_g_per_cm3": 15.26, "formation_energy_eV_per_atom": -0.744, "band_gap_eV": 0.0, "magnetic_order_without_4f_moments": "none"}, "structure": {"origin_choice": 2, "cell": {"a": 5.08, "b": 6.255, "c": 5.177}, "sites": [["Ho", "2a", 0.25, 0.25, 0.1595], ["Au", "2b", 0.25, 0.75, 0.1667], ["Au", "4e", 0.25, -0.0053, 0.665]], "relaxed_in": "rVV10", "starting_structure": "a measured one from the Crystallography Open Database", "before_relaxation": {"space_group": "Pmmn", "origin_choice": 2, "cell": {"a": 4.966, "b": 6.06, "c": 5.086}, "sites": [["Ho", "2a", 0.25, 0.25, 0.155], ["Au", "2b", 0.25, 0.75, 0.155], ["Au", "4e", 0.25, 0, 0.655]]}}, "measured": ["Measured at an unlisted temperature: a = 4.966 Å, b = 6.060 Å and c = 5.086 Å (McMasters et al., Journal of the Less Common Metals, 1971; COD 1510499). The relaxed volume is 7.5% larger. In the measured cell, the relaxed fractional coordinates put every atom within 0.06 Å of its measured place."], "notes_on_the_results": {"notes": ["Relaxed HoAu₃: space group Pmmn, 8 atoms in the primitive cell, 20.56 Å³ per atom, 15.26 g/cm³", "Neighbours: Ho has 12 Au at 3.02 to 3.13 Å [anticuboctahedron]. Au1 has 8 Au (2 at 3.00, 2 at 3.01 and 4 at 3.12 Å) and 4 Ho (2 at 3.05 and 2 at 3.13 Å) [anticuboctahedron]. Au2 has 8 Au at 3.00 to 3.19 Å and 4 Ho (1 at 3.02, 1 at 3.07 and 2 at 3.10 Å) [anticuboctahedron].", "Formation energy: −0.744 eV per atom, from hcp Ho (space group P6_3/mmc) and fcc Au (space group Fm-3m).", "Magnetism: no moments. No lower state came from starting with parallel spins. Ho's 4f moment is left out, since its 4f electrons are held in the core.", "Band gap (rVV10): none, so it is a metal. The density of states at the Fermi level, averaged over about 0.1 eV, is 0.36 per eV per atom."]}, "run_times": {"this_calculation": ["VASP, rVV10 single point, 4 runs (8 atoms): from 50 s (36 k-points, spin-polarised, light settings) to 2.1 min (300 k-points) on 16 vCPUs, summing to 6.2 min.", "The learned potential PET-OMat, finite-difference Hessian to precondition DFT's relaxation (8 atoms): 11 s on 4 vCPUs (AMD EPYC).", "VASP, rVV10 relaxation (8 atoms, 120 k-points, 4 steps): 4.3 min on 16 vCPUs (AMD EPYC).", "VASP, rVV10 single point with band energies (8 atoms, 256 k-points, bands at 143 k-points): 3.8 min on 16 vCPUs (AMD EPYC).", "Together these used 3.8 vCPU-hours."]}}